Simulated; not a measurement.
{"material": "amorphous SiO₂/largely crystalline HfO₂ with an oxide layer of 50% Lu and 50% P", "family": "dipole layers between amorphous silica and largely crystalline hafnia", "design": {"dopant": "P", "codopant": "Lu", "share": 50}, "added_cations_1e14_per_cm2": {"Lu": 3.63, "P": 3.63}, "method": "Learned potentials made this structure. NEP89 quenched the two films, and PET-MAD relaxed them, and then, with every mass set to 25 u, melted the middle of the stack at 5000 K, held it at 3200 K for 4.5 ps, cooled it to 1400 K in 9 ps and then to 100 K, and relaxed it. r²SCAN at 500 eV (PAW, Γ point, dipole correction) then relaxed it for up to 12 steps, towards 0.12 eV/Å. Atoms tagged 0 stayed where the potentials put them, and those tagged 2 moved as one body. The undoped stacks' and crystalline oxides' values were calculated beforehand in the DFT code, with the same PAW files. A threshold shift is the vacuum step of a blank, which is the same stack with a layer of HfO₂, less this stack's. In trials with P alone, no chain of bonds joined the silica to the hafnia in 3 of 16 cells. The shift of such a cell is that of two separate faces with the oxide between them, and not of a bonded gate stack.", "check_against_measurements": "This method missed its check: for six elements, differences between mean shifts were 0.32 V off, where 0.25 was allowed and predicting no change gives 0.44. That supports a large change's direction, and not its size. The other quantities are unchecked. No measured shift was compared for Lu. No measured shift was compared for P.", "limits": "There is no silicon channel, gate metal or fixed charge, and the layer was put at the interface by hand. The potentials have no explicit long-range electrostatics. PET-MAD's energies favour large dipoles more than r²SCAN's do, so it probably exaggerates differences between layers. The slab's free faces can set its gap. The melt's height is fixed by an assumed volume for each oxide, which the added thickness mostly repeats.", "note": "This is one small glass. Its step scatters from glass to glass by 0.6 to 1.2 V, depending on the layer, so only the mean of many is a prediction. A state's shares are as the DFT code divides it among the atoms, and another division would give other shares.", "zero_of_the_shifts": "The blank only adds HfO₂ to HfO₂, which should shift nothing, yet its vacuum step lies 0.26 ± 0.05 V from that of the stack with no layer, for an unknown cause. So the zero of these shifts is unsure by about that much, and those from the blank were mostly more negative than the measured ones.", "threshold_shift_of_all_cells_V": {"mean": -0.295, "standard_error": 0.094, "cells": 126, "mean_from_the_stack_with_no_layer": -0.034}, "r2SCAN": {"vacuum_step_hafnia_less_silica_eV": -0.899, "slab_gap_eV": 4.526, "highest_filled_state_shares": {"O": 0.95, "Si": 0.0, "Hf": 0.05, "P": 0.0, "Lu": 0.0}, "lowest_empty_state_shares": {"O": 0.39, "Si": 0.0, "Hf": 0.61, "P": 0.0, "Lu": 0.0}, "threshold_shift_V": 0.151, "largest_force_left_eV_per_angstrom": 0.074, "dopants": {"Lu": {"effective_coordination_number": 5.48, "oxygen_bond_angstrom": 2.209, "share_of_its_oxygens_on_Si": 0.18, "share_of_its_oxygens_on_Hf": 0.5}, "P": {"effective_coordination_number": 3.92, "oxygen_bond_angstrom": 1.535, "share_of_its_oxygens_on_Si": 0.25, "share_of_its_oxygens_on_Hf": 0.31}}, "Si_O_Si_bridges": 45, "oxygens_on_one_Si": 6, "O_O_bonds": 0}, "structure_from_the_learned_potentials": {"cell_angstrom": [10.5, 10.5, 29.0], "elements": "O Si Si O Si Si O O O O O O O O Si Si O Si O O Si O Si O O O O O O O O O Si Si Si Si O Si O O O O O O O O O Si Si Si O O Si O Si Si Si O O Si O Si O O O O O O O O Si O O O O Hf O Hf Hf O O Hf O O Hf O O O O O O O O O Hf O O O O Hf Hf O Hf Hf Hf O O Hf O Hf O O Hf Hf Hf O Hf O Hf Hf O Hf O O O O O O O O O O O O Hf O O Hf O O Hf Hf O O P O O P P Lu P O O O O O Lu O O Lu O O O O O O Lu O", "tags": "001111010100100111101010100001111000001110011111100001000101111000001001212112212111211222221112121212211222212222211212111111122121111222211212111111111111111111111111", "positions_angstrom": [[3.792, 8.636, 7.424], [7.759, 6.128, 5.691], [9.691, 1.118, 9.157], [4.947, 9.934, 11.857], [10.485, 8.758, 8.719], [1.438, 9.148, 11.59], [2.529, 9.743, 5.495], [4.011, 5.196, 9.664], [0.84, 8.974, 7.298], [9.702, 7.34, 8.751], [9.82, 1.981, 7.826], [0.315, 0.647, 5.806], [0.756, 8.835, 10.153], [5.934, 2.507, 5.4], [5.158, 8.145, 8.165], [6.44, 10.499, 11.604], [8.488, 1.544, 10.111], [3.233, 0.977, 8.817], [3.969, 2.336, 16.329], [5.305, 6.587, 7.783], [1.694, 1.674, 11.016], [7.894, 6.068, 7.302], [4.608, 5.2, 11.2], [7.062, 10.428, 5.355], [6.431, 3.011, 9.526], [6.581, 5.103, 5.242], [7.075, 1.338, 7.552], [5.059, 8.904, 5.117], [7.426, 7.683, 5.282], [5.047, 8.238, 9.779], [2.886, 8.426, 11.487], [6.291, 0.312, 9.967], [7.319, 4.176, 10.304], [0.003, 4.905, 5.83], [1.467, 10.311, 6.579], [2.9, 5.617, 5.624], [6.392, 8.9, 7.422], [5.436, 4.038, 5.708], [3.91, 4.04, 12.115], [4.374, 6.468, 12.229], [7.42, 9.381, 12.406], [0.161, 3.307, 5.676], [8.515, 2.015, 5.504], [6.202, 5.158, 10.954], [1.714, 2.72, 12.25], [0.495, 1.526, 9.996], [1.74, 0.269, 11.852], [8.389, 2.014, 11.688], [6.136, 1.534, 8.853], [7.073, 1.446, 5.934], [10.377, 5.223, 7.428], [4.625, 1.343, 8.132], [3.629, 8.592, 5.788], [8.478, 4.967, 9.456], [6.535, 8.962, 5.783], [9.963, 1.967, 6.206], [4.356, 5.309, 8.047], [2.926, 2.041, 10.019], [9.2, 5.596, 5.108], [2.94, 3.292, 13.157], [3.321, 10.099, 9.64], [4.087, 9.168, 10.712], [9.51, 10.055, 8.777], [1.372, 5.433, 5.156], [4.016, 4.548, 5.037], [2.956, 5.472, 7.249], [5.168, 4.098, 7.323], [2.117, 0.875, 7.653], [10.46, 2.562, 14.866], [3.246, 7.139, 5.216], [9.157, 5.873, 8.281], [6.972, 1.377, 12.236], [4.298, 7.459, 23.963], [4.313, 3.83, 20.271], [0.8, 10.273, 23.918], [6.007, 0.035, 19.702], [2.298, 6.778, 18.661], [0.8, 3.653, 22.428], [4.3, 8.905, 22.441], [9.317, 3.996, 18.31], [6.052, 5.068, 21.947], [2.785, 5.163, 19.813], [5.998, 6.807, 18.407], [2.297, 6.738, 13.741], [4.299, 3.652, 22.431], [4.246, 5.642, 14.699], [2.551, 9.422, 18.344], [6.052, 10.318, 21.957], [0.799, 5.019, 23.903], [7.797, 10.272, 23.918], [7.802, 5.02, 23.904], [2.55, 5.067, 21.948], [7.773, 3.862, 20.34], [7.759, 1.171, 20.098], [2.45, 0.266, 19.828], [7.797, 2.215, 23.959], [9.024, 10.075, 14.339], [7.797, 7.46, 23.962], [4.316, 1.182, 19.875], [6.048, 6.315, 23.534], [5.163, 8.939, 15.824], [4.297, 2.213, 23.962], [0.8, 8.907, 22.444], [0.547, 2.724, 18.447], [7.733, 2.623, 18.703], [2.55, 2.538, 22.146], [9.55, 7.792, 22.152], [7.799, 8.906, 22.442], [9.548, 10.319, 21.962], [6.048, 5.329, 19.807], [6.048, 7.792, 22.151], [2.549, 10.319, 21.959], [9.549, 6.314, 23.534], [9.548, 1.071, 23.542], [2.549, 6.314, 23.534], [9.574, 9.299, 18.164], [9.423, 5.236, 19.859], [0.799, 2.215, 23.958], [9.527, 0.042, 19.786], [6.049, 1.068, 23.54], [6.928, 8.935, 14.907], [0.822, 8.21, 18.189], [9.949, 6.795, 18.776], [3.98, 7.6, 16.708], [0.866, 4.164, 20.033], [6.133, 1.45, 18.152], [2.41, 1.925, 18.449], [9.548, 2.54, 22.148], [4.303, 10.271, 23.915], [9.462, 1.509, 18.186], [4.3, 5.018, 23.904], [3.386, 4.517, 17.994], [0.756, 9.215, 20.251], [4.396, 9.187, 20.302], [4.236, 7.886, 18.744], [9.55, 5.067, 21.946], [6.047, 2.539, 22.147], [7.798, 3.654, 22.429], [2.55, 7.793, 22.151], [4.308, 6.425, 20.217], [4.408, 2.664, 18.357], [2.549, 1.07, 23.541], [7.736, 9.184, 20.217], [0.799, 7.459, 23.962], [8.054, 9.012, 13.84], [4.427, 8.079, 14.101], [8.719, 7.66, 13.746], [0.66, 3.847, 15.157], [3.535, 1.385, 15.233], [7.903, 7.856, 18.633], [3.833, 6.724, 13.706], [3.838, 2.112, 13.847], [1.086, 3.945, 16.651], [2.118, 3.962, 14.426], [5.751, 9.286, 17.936], [0.647, 1.311, 20.046], [2.749, 5.848, 16.399], [7.786, 6.361, 20.127], [1.011, 7.485, 16.302], [0.266, 7.218, 14.332], [8.131, 3.6, 11.58], [6.14, 3.944, 18.324], [9.677, 1.531, 12.426], [10.466, 5.12, 14.725], [2.102, 0.912, 15.185], [0.634, 8.875, 12.939], [0.296, 0.631, 13.857], [4.488, 0.179, 15.277]]}, "structure_after_r2SCAN": {"cell_angstrom": [10.5, 10.5, 29.0], "elements": "O Si Si O Si Si O O O O O O O O Si Si O Si O O Si O Si O O O O O O O O O Si Si Si Si O Si O O O O O O O O O Si Si Si O O Si O Si Si Si O O Si O Si O O O O O O O O Si O O O O Hf O Hf Hf O O Hf O O Hf O O O O O O O O O Hf O O O O Hf Hf O Hf Hf Hf O O Hf O Hf O O Hf Hf Hf O Hf O Hf Hf O Hf O O O O O O O O O O O O Hf O O Hf O O Hf Hf O O P O O P P Lu P O O O O O Lu O O Lu O O O O O O Lu O", "tags": "001111010100100111101010100001111000001110011111100001000101111000001001212112212111211222221112121212211222212222211212111111122121111222211212111111111111111111111111", "positions_angstrom": [[3.792, 8.636, 7.424], [7.759, 6.128, 5.691], [9.647, 1.071, 9.12], [4.901, 10.0, 11.808], [10.444, 8.764, 8.675], [1.444, 9.177, 11.493], [2.529, 9.743, 5.495], [3.992, 5.121, 9.612], [0.84, 8.974, 7.298], [9.687, 7.338, 8.748], [9.82, 1.981, 7.826], [0.315, 0.647, 5.806], [0.738, 8.897, 10.075], [5.934, 2.507, 5.4], [5.158, 8.145, 8.165], [6.416, 10.485, 11.536], [8.496, 1.504, 10.128], [3.234, 0.971, 8.801], [3.858, 2.214, 15.863], [5.305, 6.587, 7.783], [1.648, 1.668, 10.949], [7.894, 6.068, 7.302], [4.659, 5.14, 11.089], [7.062, 10.428, 5.355], [6.453, 2.997, 9.509], [6.581, 5.103, 5.242], [7.075, 1.338, 7.552], [5.059, 8.904, 5.117], [7.426, 7.683, 5.282], [5.071, 8.251, 9.773], [2.862, 8.419, 11.397], [6.289, 0.31, 9.918], [7.366, 4.142, 10.281], [0.003, 4.905, 5.83], [1.467, 10.311, 6.579], [2.9, 5.617, 5.624], [6.392, 8.9, 7.422], [5.436, 4.038, 5.708], [3.992, 3.99, 12.01], [4.36, 6.465, 11.968], [7.355, 9.27, 12.192], [0.161, 3.307, 5.676], [8.515, 2.015, 5.504], [6.249, 5.155, 10.86], [1.628, 2.849, 12.042], [0.481, 1.382, 9.936], [1.732, 0.286, 11.828], [8.398, 1.972, 11.704], [6.127, 1.536, 8.836], [7.073, 1.446, 5.934], [10.377, 5.223, 7.428], [4.625, 1.343, 8.132], [3.629, 8.592, 5.788], [8.535, 4.925, 9.446], [6.535, 8.962, 5.783], [9.963, 1.967, 6.206], [4.356, 5.309, 8.047], [2.899, 2.035, 9.979], [9.2, 5.596, 5.108], [2.922, 3.248, 12.936], [3.318, 10.088, 9.601], [4.086, 9.174, 10.68], [9.423, 10.027, 8.689], [1.372, 5.433, 5.156], [4.016, 4.548, 5.037], [2.956, 5.472, 7.249], [5.168, 4.098, 7.323], [2.117, 0.875, 7.653], [10.677, 2.348, 14.935], [3.246, 7.139, 5.216], [9.157, 5.873, 8.281], [6.988, 1.312, 12.238], [4.141, 7.386, 23.405], [4.166, 3.752, 19.739], [0.643, 10.2, 23.36], [5.866, -0.022, 19.196], [2.148, 6.712, 18.174], [0.643, 3.58, 21.87], [4.143, 8.832, 21.883], [9.155, 3.9, 17.749], [5.895, 4.995, 21.389], [2.629, 5.074, 19.276], [5.808, 6.722, 17.851], [2.297, 6.568, 13.481], [4.142, 3.579, 21.873], [4.345, 5.67, 14.418], [2.382, 9.366, 17.833], [5.895, 10.245, 21.399], [0.642, 4.946, 23.346], [7.64, 10.199, 23.36], [7.645, 4.947, 23.346], [2.393, 4.994, 21.39], [7.62, 3.778, 19.78], [7.617, 1.102, 19.565], [2.299, 0.217, 19.291], [7.64, 2.142, 23.401], [8.932, 9.83, 14.146], [7.64, 7.386, 23.404], [4.163, 1.12, 19.349], [5.892, 6.242, 22.976], [5.13, 8.848, 15.468], [4.141, 2.14, 23.404], [0.643, 8.834, 21.886], [0.381, 2.626, 17.918], [7.588, 2.531, 18.144], [2.393, 2.465, 21.588], [9.393, 7.719, 21.594], [7.642, 8.833, 21.884], [9.391, 10.246, 21.404], [5.884, 5.241, 19.247], [5.892, 7.719, 21.593], [2.392, 10.246, 21.401], [9.392, 6.24, 22.976], [9.391, 0.998, 22.985], [2.392, 6.241, 22.976], [9.427, 9.219, 17.598], [9.262, 5.138, 19.302], [0.642, 2.142, 23.4], [9.363, -0.045, 19.234], [5.892, 0.994, 22.982], [6.916, 8.533, 14.642], [0.659, 8.132, 17.697], [9.806, 6.718, 18.274], [3.795, 7.636, 16.26], [0.706, 4.082, 19.487], [5.983, 1.357, 17.628], [2.256, 1.884, 17.922], [9.392, 2.467, 21.59], [4.146, 10.198, 23.357], [9.306, 1.395, 17.631], [4.144, 4.945, 23.346], [3.343, 4.479, 17.488], [0.584, 9.133, 19.702], [4.227, 9.143, 19.775], [4.068, 7.809, 18.282], [9.393, 4.994, 21.388], [5.891, 2.466, 21.589], [7.641, 3.581, 21.871], [2.393, 7.72, 21.593], [4.151, 6.34, 19.706], [4.282, 2.595, 17.852], [2.392, 0.996, 22.983], [7.598, 9.106, 19.67], [0.642, 7.386, 23.404], [8.006, 8.776, 13.568], [4.315, 8.108, 13.737], [8.685, 7.459, 13.291], [0.679, 3.767, 14.899], [3.57, 1.173, 14.812], [7.738, 7.773, 18.069], [3.833, 6.701, 13.432], [3.722, 1.922, 13.427], [0.971, 4.186, 16.352], [2.191, 3.886, 14.272], [5.662, 9.207, 17.488], [0.477, 1.239, 19.502], [2.666, 5.822, 15.959], [7.621, 6.271, 19.542], [0.838, 7.346, 15.829], [0.2, 6.972, 13.896], [8.133, 3.558, 11.579], [6.009, 3.855, 17.775], [9.688, 1.518, 12.462], [10.394, 4.809, 14.147], [2.227, 0.488, 14.836], [0.61, 8.819, 12.8], [0.246, 0.403, 13.816], [4.72, 0.155, 14.842]]}, "run_times": ["melt and quench of 2 cells with the learned potential PET-MAD, 64 runs (168 atoms): 2,691 to 5,800 s each on 4 vCPUs (AMD EPYC, Intel Xeon).", "r²SCAN relaxation, 128 runs (168 atoms): 142 to 1,393 s each on 16 vCPUs (AMD EPYC, Intel Xeon).", "HSE06 single point, 4 runs (168 atoms): 432 to 876 s each on 16 vCPUs (AMD EPYC, Intel Xeon)."]}